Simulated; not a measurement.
{"formula": "Au3Sb2F18", "space_group": "P2_1/c", "property": "relaxed structure and formation energy", "method": {"name": "r²SCAN+rVV10", "program": "dft", "known_error": "On layered crystals in our tests, it missed measured formation enthalpies by 0.08 eV per atom and volumes by 1.9% on average; but in 131 F-rich crystals, r²SCAN+rVV10, mostly without a U, made every volume smaller than the measured one, by 6% on average. Its competing phases and elements may have used any of our builds. Put on one zero, their energies agreed within 0.13 meV per atom in nine of ten, but about one magnetic run in fifty ended in another state."}, "notes": ["The values with spin–orbit coupling rest on a further run, with no atom moved and the spins started along c. All the others leave it out.", "The hull is built from a list of measured and predicted phases of these elements, in the same method. Most of those were relaxed by a learned potential and then loosely by DFT, which in a few left the potential's cell as it was.", "In our tests the cohesive energies of 22 transition metals missed by 0.4 eV per atom on average, and a compound carries its elements' errors in proportion.", "A label such as Au1 counts that element's sites, in the structure's order.", "The formation energy is relative to fcc Au, rhombohedral Sb and F₂ molecules.", "Our list of phases has no other structure of this formula, so none was compared.", "Without a U, the gap in r²SCAN+rVV10 of a compound with moments on an open d shell can be several times too narrow.", "With spin–orbit coupling a gap in r²SCAN+rVV10 is usually too narrow, so it needn't be nearer the real one than the gap without.", "r²SCAN+rVV10 can choose the wrong magnetic order, or give one to a crystal that really has none."], "caution": "Some of these results are doubtful; see the notes after them.", "structure": {"cell": {"a": 8.92, "b": 8.259, "c": 9.892, "beta": 118.49}, "sites": [["Au", "2a", 0, 0, 0], ["Au", "4e", 0.1706, 0.1696, 0.3672], ["Sb", "4e", 0.3638, 0.6247, 0.2259], ["F", "4e", 0.0948, 0.2107, 0.6836], ["F", "4e", 0.1393, 0.5241, 0.7435], ["F", "4e", 0.1674, 0.6296, 0.2518], ["F", "4e", 0.1972, 0.1324, 0.9859], ["F", "4e", 0.225, 0.03, 0.5497], ["F", "4e", 0.2588, 0.7151, 0.5737], ["F", "4e", 0.4356, 0.0609, 0.8481], ["F", "4e", 0.4588, 0.1026, 0.3233], ["F", "4e", 0.4819, 0.728, 0.8856]], "relaxed_in": "r²SCAN+rVV10", "before_relaxation": {"source": "a measured one from the Crystallography Open Database", "space_group": "P2_1/c", "cell": {"a": 9.049, "b": 8.424, "c": 10.046, "beta": 119.59}, "sites": [["Au", "2a", 0, 0, 0], ["Au", "4e", 0.1685, 0.1682, 0.3673], ["Sb", "4e", 0.3603, 0.6252, 0.2184], ["F", "4e", 0.0956, 0.2107, 0.6907], ["F", "4e", 0.1424, 0.5184, 0.7429], ["F", "4e", 0.1676, 0.6268, 0.2428], ["F", "4e", 0.1895, 0.1418, 0.9869], ["F", "4e", 0.2241, 0.0293, 0.5458], ["F", "4e", 0.2503, 0.7177, 0.5677], ["F", "4e", 0.4385, 0.0521, 0.8421], ["F", "4e", 0.4699, 0.1075, 0.3333], ["F", "4e", 0.4782, 0.7309, 0.8756]]}}, "values": {"formation_energy_eV_per_atom": -1.826, "energy_above_hull_meV_per_atom": 0, "cohesive_energy_eV_per_atom": 3.26, "band_gap_eV": 1.19, "gap_is_direct": true, "least_direct_gap_eV": 1.19, "density_g_per_cm3": 6.1, "volume_Å3_per_atom": 13.92, "magnetic_order": "antiferromagnetic", "kind_of_order_is_decided_in_this_method": true, "net_moment_μB_per_formula_unit": 0.0, "formation_energy_with_spin_orbit_eV_per_atom": -1.832, "band_gap_with_spin_orbit_eV": 1.02, "dimensions_of_bonding": 2, "is_polar": false, "nearest_neighbours_Å": {"Sb–F": 1.87, "Au–F": 1.89}, "neighbours": {"Au1": "6 F (4 at 2.13 and 2 at 2.72 Å) [AuF₄ square, angles 86 to 94°; 2 more F at 2.87 Å]", "Au2": "5 F (4 at 1.89 to 2.00 and 1 at 2.68 Å) [AuF₄ square; 2 more F at 2.86 to 2.93 Å]", "Sb": "6 F at 1.87 to 2.04 Å [SbF₆ octahedron, angles 84 to 96°]", "F1": "1 Au at 1.89 Å", "F2 and F4": "2 Au at 1.95 to 2.13 Å (118 to 127° apart)", "F3 and F6": "1 Sb at 1.88 to 1.89 Å and 1 Au at 2.68 to 2.72 Å (Sb–F–Au 135 to 150°)", "F5": "1 Au at 2.00 Å and 1 Sb at 2.04 Å (Au–F–Sb 157°)", "F7, F8 and F9": "1 Sb at 1.87 Å"}, "shortest_distances_of_other_pairs_Å": {"Au–Au": 3.49, "Au–Sb": 3.95}, "lowest_mixture_of_other_formulas": [{"formula": "Au3Sb3F22", "space_group": "Pc", "share_of_atoms": 0.609, "formation_energy_eV_per_atom": -1.976, "structure_is_from": "the Materials Project"}, {"formula": "AuF3", "space_group": "P6_122", "share_of_atoms": 0.261, "formation_energy_eV_per_atom": -1.153, "structure_is_from": "the Materials Project"}, {"formula": "SbF5", "space_group": "I4/m", "share_of_atoms": 0.13, "formation_energy_eV_per_atom": -2.438, "structure_is_by_analogy": true}], "energy_above_that_mixture_meV_per_atom": -5}, "measured": ["Measured at an unlisted temperature: a = 9.049 Å, b = 8.424 Å, c = 10.046 Å and β = 119.59° (Hwang and Seppelt, Zeitschrift für anorganische und allgemeine Chemie, 2002; COD 1510496). The relaxed volume is 3.8% smaller. In the measured cell, the relaxed fractional coordinates put every atom within 0.11 Å of its measured place.", "Measured: volume 14.48 Å³/atom (diffraction)."], "notes_on_the_results": {"notes": ["DFT reaches this structure both by itself and after a learned potential has taken the relaxation's first steps. No distortion of lower symmetry was looked for, except any that an order of spins or orbitals brings, so the crystal may be unstable against one.", "Through its 6 F, Au1 shares corners with 4 Au (Au–F–Au 118 to 127°) and 2 Sb. Through its 5 F, Au2 shares corners with 2 Au (Au–F–Au 118 to 127°) and 2 Sb. Through its 6 F, Sb shares corners with 3 Au.", "The strongest bonds, judged by their lengths, form layers, and the shortest contact between those is F–F at 2.76 Å.", "The relaxed crystal is itself among the listed phases, one from the Materials Project, and the Materials Project or the COD lists a sample in its space group.", "The band gap is direct, at the zone-boundary point k = (0, 0.5, 0.5). The valence bands are as high at the zone-boundary point k = (0.5, 0.5, −0.5), to within 0.01 eV. Here k is in the reciprocal axes of the conventional cell.", "Its band edges weren't searched for again with spin–orbit coupling, so its gap with that may be too wide."]}, "run_times": {"relaxation_and_ground_state": ["The learned potential PET-MAD, first guess at the structure, which DFT may not use (46 atoms): 22 s on 4 vCPUs (AMD EPYC).", "r²SCAN+rVV10 single point, 12 runs: from 11 s (46 atoms, 3×3×3 k-mesh, light settings) to 70 s (46 atoms, 96 k-points, spin-polarised) on 16 vCPUs (AMD EPYC), summing to 6.8 min.", "r²SCAN+rVV10 relaxation, 5 runs (46 atoms, spin-polarised): from 39 s (36 k-points, 2 steps) to 2.2 min (36 k-points, 12 steps) on 16 vCPUs (AMD EPYC), summing to 5.8 min.", "r²SCAN+rVV10 single point with band energies, 3 runs (46 atoms, spin-polarised): from 26 s (12 k-points, bands at 15 k-points) to 2.4 min (72 k-points, bands at 95 k-points) on 16 vCPUs (AMD EPYC), summing to 4.6 min.", "r²SCAN+rVV10+SOC single point with band energies (46 atoms, 12 k-points, bands at 15 k-points): 9.5 min on 16 vCPUs (AMD EPYC).", "Together these used 7.1 vCPU-hours."]}}